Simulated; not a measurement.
{"material": "amorphous SiO₂/largely crystalline HfO₂ with an oxide layer of 75% Al and 25% Ti", "family": "dipole layers between amorphous silica and largely crystalline hafnia", "design": {"dopant": "Al", "codopant": "Ti", "share": 25}, "added_cations_1e14_per_cm2": {"Al": 5.44, "Ti": 1.81}, "method": "Learned potentials made this structure. NEP89 quenched the two films, and PET-MAD relaxed them, and then, with every mass set to 25 u, melted the middle of the stack at 5000 K, held it at 3200 K for 4.5 ps, cooled it to 1400 K in 9 ps and then to 100 K, and relaxed it. r²SCAN at 500 eV (PAW, Γ point, dipole correction) then relaxed it for up to 12 steps, towards 0.12 eV/Å. Atoms tagged 0 stayed where the potentials put them, and those tagged 2 moved as one body. The undoped stacks' and crystalline oxides' values were calculated beforehand in the DFT code, with the same PAW files. A threshold shift is the vacuum step of a blank, which is the same stack with a layer of HfO₂, less this stack's.", "check_against_measurements": "This method missed its check: for six elements, differences between mean shifts were 0.32 V off, where 0.25 was allowed and predicting no change gives 0.44. That supports a large change's direction, and not its size. The other quantities are unchecked. Measured with Al alone, in other stacks: +40 mV for each 10¹⁴/cm² (Suarez-Segovia et al., IEEE Electron Device Letters), and +0.12 V for 0.56 nm of its oxide (Zheng et al., IEEE Transactions on Electron Devices, 2022). Measured with Ti alone, in other stacks: about +0.25 V for 1 nm of its oxide (Maeng et al., Applied Physics Letters 96, 082905, 2010).", "limits": "There is no silicon channel, gate metal or fixed charge, and the layer was put at the interface by hand. The potentials have no explicit long-range electrostatics. PET-MAD's energies favour large dipoles more than r²SCAN's do, so it probably exaggerates differences between layers. The slab's free faces can set its gap. The melt's height is fixed by an assumed volume for each oxide, which the added thickness mostly repeats.", "note": "This is one small glass. Its step scatters from glass to glass by 0.6 to 1.2 V, depending on the layer, so only the mean of many is a prediction. A state's shares are as the DFT code divides it among the atoms, and another division would give other shares.", "zero_of_the_shifts": "The blank only adds HfO₂ to HfO₂, which should shift nothing, yet its vacuum step lies 0.26 ± 0.05 V from that of the stack with no layer, for an unknown cause. So the zero of these shifts is unsure by about that much, and those from the blank were mostly more negative than the measured ones.", "threshold_shift_of_all_cells_V": {"mean": 0.167, "standard_error": 0.069, "cells": 128, "mean_from_the_stack_with_no_layer": 0.431}, "r2SCAN": {"vacuum_step_hafnia_less_silica_eV": -1.836, "slab_gap_eV": 3.446, "highest_filled_state_shares": {"O": 0.95, "Si": 0.0, "Hf": 0.04, "Ti": 0.0, "Al": 0.01}, "lowest_empty_state_shares": {"O": 0.2, "Si": 0.01, "Hf": 0.0, "Ti": 0.78, "Al": 0.01}, "threshold_shift_V": 0.546, "largest_force_left_eV_per_angstrom": 0.106, "dopants": {"Al": {"effective_coordination_number": 4.21, "oxygen_bond_angstrom": 1.8, "share_of_its_oxygens_on_Si": 0.18, "share_of_its_oxygens_on_Hf": 0.68}, "Ti": {"effective_coordination_number": 4.2, "oxygen_bond_angstrom": 1.847, "share_of_its_oxygens_on_Si": 0.5, "share_of_its_oxygens_on_Hf": 0.12}}, "Si_O_Si_bridges": 44, "oxygens_on_one_Si": 8, "O_O_bonds": 0}, "structure_from_the_learned_potentials": {"cell_angstrom": [10.5, 10.5, 28.0], "elements": "O O O Si O Si Si Si Si O O O Si O O Si O O Si O Si O O Si O Si O Si O Si O O O O O Si O O Si O Si O O O O O O Si O O O O O O O Si O Si Si Si Si O Si O O O O O Si O O O O Hf O Hf Hf O O O O O O O O O Hf Hf O O O Hf O Hf O O O O Hf O Hf O O O Hf O Hf Hf O O O O Hf Hf Hf O Hf Hf O Hf O O O Hf Hf Hf O O O Hf O Hf O O O O O O O O Hf O O O Ti O O O Al Al O Al O O O Al O O O O O Ti O Al Al", "tags": "101001111001011111000011000010001111110101010010000100011110101101010100221221221222211121211122222122112111212212211112111122121221112121111222111111111111111111111", "positions_angstrom": [[3.119, 5.415, 9.788], [8.64, 5.703, 7.29], [2.451, 9.827, 8.828], [5.654, 4.928, 6.481], [6.681, 10.021, 8.59], [6.145, 1.018, 8.822], [1.227, 4.286, 11.663], [1.13, 7.336, 11.676], [1.766, 4.913, 9.003], [6.353, 4.644, 7.927], [8.553, 8.902, 7.172], [0.05, 3.725, 12.637], [1.719, 0.686, 8.272], [9.459, 2.161, 10.888], [7.713, 6.318, 11.717], [10.029, 2.204, 12.413], [4.974, 1.046, 9.916], [0.779, 1.172, 12.294], [2.967, 1.622, 5.702], [2.766, 3.223, 5.391], [8.082, 9.222, 8.67], [2.188, 3.916, 7.76], [8.037, 7.973, 9.704], [1.947, 1.56, 11.212], [8.873, 7.211, 5.143], [7.969, 4.474, 8.137], [9.904, 9.843, 5.131], [2.728, 4.519, 6.345], [1.534, 5.802, 12.118], [0.227, 0.651, 5.672], [0.451, 7.987, 6.513], [4.494, 1.259, 5.209], [7.194, 3.937, 12.281], [9.018, 10.335, 9.501], [8.102, 4.588, 9.749], [2.87, 8.3, 9.132], [1.469, 1.527, 9.639], [5.637, 5.367, 10.482], [8.563, 2.838, 5.749], [3.068, 0.446, 11.463], [8.208, 5.837, 5.72], [7.377, 1.91, 9.355], [2.876, 1.287, 7.296], [7.458, 0.741, 11.589], [8.455, 3.114, 7.363], [5.592, 3.574, 5.615], [10.068, 7.359, 11.288], [9.53, 8.482, 5.959], [0.432, 0.506, 7.288], [6.58, 5.996, 5.672], [1.726, 0.815, 5.01], [1.88, 7.838, 10.337], [4.114, 5.325, 6.606], [0.811, 6.047, 8.299], [7.326, 1.817, 5.334], [8.499, 7.644, 11.243], [3.562, 7.821, 15.704], [4.689, 0.404, 11.37], [4.314, 6.325, 10.491], [1.43, 6.865, 7.047], [8.401, 1.114, 10.314], [1.761, 5.754, 5.896], [7.126, 4.98, 11.011], [8.587, 8.461, 15.222], [8.563, 4.352, 5.064], [4.134, 6.851, 12.02], [5.712, 1.647, 7.448], [4.336, 7.718, 9.59], [5.797, 2.002, 5.877], [5.112, 1.377, 12.648], [2.737, 7.598, 7.677], [9.898, 2.016, 5.368], [8.169, 2.968, 21.176], [9.643, 9.967, 22.561], [6.634, 10.196, 17.253], [9.644, 2.967, 22.561], [1.805, 8.216, 21.458], [3.555, 3.133, 17.461], [0.438, 4.715, 22.929], [2.918, 6.466, 21.173], [2.184, 9.972, 17.731], [5.639, 6.468, 20.979], [8.497, 1.218, 22.99], [3.246, 4.717, 22.987], [8.167, 6.47, 21.177], [5.858, 7.756, 14.156], [2.641, 1.292, 16.93], [2.584, 8.016, 17.456], [0.438, 8.217, 22.932], [4.315, 8.168, 18.5], [5.638, 9.967, 20.98], [5.529, 9.895, 18.813], [4.321, 4.936, 19.016], [0.272, 6.189, 18.869], [0.392, 2.966, 20.973], [5.687, 1.216, 22.936], [2.921, 2.967, 21.173], [8.498, 8.219, 22.99], [4.392, 2.966, 22.563], [3.862, 5.248, 16.28], [7.056, 1.218, 21.465], [3.245, 1.218, 22.986], [9.557, 4.611, 18.736], [1.833, 6.171, 17.589], [7.057, 4.718, 21.463], [6.595, 0.088, 14.271], [5.72, 6.515, 18.85], [8.161, 0.89, 17.802], [0.389, 9.966, 20.974], [9.564, 1.114, 19.239], [0.39, 6.467, 20.974], [8.499, 4.72, 22.989], [7.996, 4.7, 17.294], [7.054, 8.218, 21.466], [1.808, 4.715, 21.458], [1.031, 2.413, 17.094], [0.104, 2.846, 18.776], [2.107, 9.032, 14.604], [6.468, 2.799, 14.49], [4.389, 9.966, 22.564], [6.76, 8.228, 19.389], [8.143, 4.863, 15.35], [0.904, 8.256, 16.085], [4.9, 3.557, 15.717], [1.806, 1.217, 21.457], [9.643, 6.467, 22.561], [8.728, 2.731, 17.349], [5.687, 4.716, 22.934], [1.594, 1.311, 19.374], [4.39, 6.466, 22.564], [5.642, 2.966, 20.979], [5.162, 2.921, 18.885], [9.546, 9.773, 17.526], [1.968, 0.334, 15.262], [3.245, 8.217, 22.985], [1.195, 8.153, 19.236], [0.438, 1.218, 22.929], [6.79, 1.286, 19.307], [4.332, 1.048, 18.5], [8.931, 1.826, 13.531], [0.518, 10.142, 18.925], [2.917, 9.967, 21.174], [8.166, 9.968, 21.177], [5.686, 8.217, 22.938], [7.367, 8.84, 14.054], [5.282, 9.437, 11.598], [1.583, 4.471, 19.252], [6.197, 3.397, 17.215], [4.742, 8.282, 12.779], [4.784, 0.539, 14.202], [2.38, 3.097, 11.648], [7.09, 4.439, 14.022], [1.413, 8.311, 12.921], [9.384, 6.821, 17.546], [4.181, 1.65, 15.422], [9.681, 8.253, 16.553], [8.107, 8.708, 12.41], [6.926, 4.874, 19.245], [0.77, 4.297, 10.103], [6.22, 6.372, 16.922], [3.938, 9.548, 13.808], [7.136, 1.599, 13.184], [5.517, 5.137, 14.478], [5.01, 6.541, 15.526], [2.956, 4.786, 17.869]]}, "structure_after_r2SCAN": {"cell_angstrom": [10.5, 10.5, 28.0], "elements": "O O O Si O Si Si Si Si O O O Si O O Si O O Si O Si O O Si O Si O Si O Si O O O O O Si O O Si O Si O O O O O O Si O O O O O O O Si O Si Si Si Si O Si O O O O O Si O O O O Hf O Hf Hf O O O O O O O O O Hf Hf O O O Hf O Hf O O O O Hf O Hf O O O Hf O Hf Hf O O O O Hf Hf Hf O Hf Hf O Hf O O O Hf Hf Hf O O O Hf O Hf O O O O O O O O Hf O O O Ti O O O Al Al O Al O O O Al O O O O O Ti O Al Al", "tags": "101001111001011111000011000010001111110101010010000100011110101101010100221221221222211121211122222122112111212212211112111122121221112121111222111111111111111111111", "positions_angstrom": [[3.1, 5.385, 9.779], [8.64, 5.703, 7.29], [2.449, 9.824, 8.827], [5.654, 4.928, 6.481], [6.681, 10.021, 8.59], [6.15, 1.018, 8.816], [1.215, 4.26, 11.646], [1.083, 7.291, 11.612], [1.749, 4.9, 8.992], [6.353, 4.644, 7.927], [8.553, 8.902, 7.172], [0.048, 3.694, 12.628], [1.719, 0.686, 8.272], [9.461, 2.132, 10.888], [7.666, 6.286, 11.693], [10.03, 2.173, 12.41], [4.977, 1.035, 9.907], [0.783, 1.146, 12.293], [2.967, 1.622, 5.702], [2.766, 3.223, 5.391], [8.082, 9.222, 8.67], [2.188, 3.916, 7.76], [8.003, 7.946, 9.664], [1.944, 1.534, 11.206], [8.873, 7.211, 5.143], [7.969, 4.474, 8.137], [9.904, 9.843, 5.131], [2.728, 4.519, 6.345], [1.517, 5.779, 12.097], [0.227, 0.651, 5.672], [0.451, 7.987, 6.513], [4.494, 1.259, 5.209], [7.176, 3.872, 12.221], [9.037, 10.312, 9.493], [8.106, 4.574, 9.743], [2.871, 8.296, 9.123], [1.459, 1.518, 9.639], [5.611, 5.325, 10.459], [8.563, 2.838, 5.749], [3.06, 0.412, 11.437], [8.208, 5.837, 5.72], [7.39, 1.898, 9.35], [2.876, 1.287, 7.296], [7.464, 0.678, 11.552], [8.455, 3.114, 7.363], [5.592, 3.574, 5.615], [10.038, 7.244, 11.175], [9.53, 8.482, 5.959], [0.432, 0.506, 7.288], [6.58, 5.996, 5.672], [1.726, 0.815, 5.01], [1.868, 7.815, 10.306], [4.114, 5.325, 6.606], [0.811, 6.047, 8.299], [7.326, 1.817, 5.334], [8.48, 7.582, 11.182], [3.525, 7.668, 15.576], [4.678, 0.354, 11.333], [4.295, 6.288, 10.462], [1.43, 6.865, 7.047], [8.413, 1.09, 10.297], [1.761, 5.754, 5.896], [7.101, 4.942, 10.981], [8.57, 8.266, 15.091], [8.563, 4.352, 5.064], [4.084, 6.802, 11.989], [5.712, 1.647, 7.448], [4.329, 7.69, 9.578], [5.797, 2.002, 5.877], [5.114, 1.292, 12.624], [2.737, 7.598, 7.677], [9.898, 2.016, 5.368], [8.076, 2.755, 21.04], [9.55, 9.754, 22.424], [6.573, 9.977, 17.119], [9.552, 2.754, 22.424], [1.713, 8.004, 21.321], [3.483, 2.97, 17.339], [0.346, 4.502, 22.792], [2.826, 6.254, 21.037], [2.134, 9.766, 17.605], [5.547, 6.256, 20.843], [8.405, 1.005, 22.853], [3.154, 4.504, 22.851], [8.074, 6.257, 21.04], [5.845, 7.652, 14.074], [2.563, 1.122, 16.846], [2.518, 7.812, 17.31], [0.345, 8.005, 22.795], [4.253, 7.956, 18.359], [5.546, 9.754, 20.843], [5.456, 9.694, 18.67], [4.235, 4.743, 18.917], [0.195, 6.001, 18.735], [0.299, 2.753, 20.836], [5.594, 1.004, 22.8], [2.828, 2.754, 21.036], [8.405, 8.006, 22.853], [4.3, 2.753, 22.427], [3.83, 5.122, 16.221], [6.963, 1.006, 21.328], [3.152, 1.005, 22.85], [9.478, 4.426, 18.587], [1.751, 5.975, 17.458], [6.965, 4.505, 21.326], [6.6, -0.023, 14.214], [5.633, 6.318, 18.723], [8.097, 0.683, 17.681], [0.297, 9.753, 20.837], [9.493, 0.901, 19.114], [0.297, 6.255, 20.838], [8.406, 4.507, 22.852], [7.915, 4.513, 17.174], [6.961, 8.006, 21.33], [1.715, 4.503, 21.321], [0.956, 2.254, 16.984], [0.003, 2.651, 18.644], [2.069, 8.937, 14.501], [6.411, 2.688, 14.42], [4.297, 9.754, 22.427], [6.683, 8.021, 19.26], [8.117, 4.699, 15.251], [0.869, 8.08, 15.946], [4.803, 3.42, 15.597], [1.714, 1.005, 21.32], [9.55, 6.255, 22.424], [8.642, 2.524, 17.241], [5.594, 4.504, 22.797], [1.52, 1.107, 19.228], [4.298, 6.253, 22.427], [5.549, 2.754, 20.842], [5.094, 2.751, 18.75], [9.504, 9.59, 17.374], [1.873, 0.212, 15.174], [3.152, 8.004, 22.849], [1.128, 7.95, 19.104], [0.345, 1.005, 22.792], [6.719, 1.062, 19.177], [4.27, 0.861, 18.363], [8.921, 1.78, 13.51], [0.454, 9.935, 18.786], [2.825, 9.755, 21.037], [8.074, 9.755, 21.04], [5.593, 8.004, 22.802], [7.352, 8.723, 13.963], [5.271, 9.382, 11.556], [1.501, 4.274, 19.129], [6.113, 3.231, 17.081], [4.73, 8.215, 12.724], [4.798, 0.415, 14.156], [2.374, 3.075, 11.638], [7.03, 4.326, 13.949], [1.296, 8.307, 12.834], [9.342, 6.671, 17.428], [4.138, 1.479, 15.367], [9.653, 8.074, 16.418], [8.124, 8.672, 12.332], [6.832, 4.65, 19.128], [0.753, 4.278, 10.09], [6.202, 6.186, 16.817], [3.918, 9.455, 13.756], [7.139, 1.498, 13.152], [5.457, 5.016, 14.381], [4.971, 6.407, 15.431], [2.876, 4.61, 17.765]]}, "run_times": ["melt and quench of 2 cells with the learned potential PET-MAD, 64 runs (165 atoms): 2,324 to 6,083 s each on 4 vCPUs (AMD EPYC, Intel Xeon).", "r²SCAN relaxation, 128 runs (165 atoms): 109 to 715 s each on 16 vCPUs (AMD EPYC, Intel Xeon).", "HSE06 single point, 4 runs (165 atoms): 461 to 932 s each on 16 vCPUs (AMD EPYC, Intel Xeon)."]}